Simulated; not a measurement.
{"formula": "BaPtF6", "space_group": "R-3m", "property": "surface energy and band edges", "of": {"face": "(0 1 -1 2)", "termination": "F, with 2 F at 1.11 Å beneath it as cut"}, "method": {"name": "r²SCAN on a slab, with HSE06 for the band edges that are marked so", "program": "dft", "known_error": "In our tests on ten faces, ionisation energies were on average 0.4 eV off in HSE06 and 0.8 in r²SCAN, and up to 1.1 and 1.7 too low (MgO), and seven faces' affinities 0.3 and 0.4 eV off on average, and up to 0.9 and 1.2; the surface energy is untested."}, "notes": ["The band edges are the crystal's own, and leave out the face's states in the gap.", "The cut isn't flat, but goes round some atoms.", "The cut breaks 21.6 Ba–F (2.81 to 2.85 Å) bonds per nm², for the two new faces together.", "The slab is bare and stoichiometric. A learned potential (PET-OMat) chose its cut and starting positions, from which r²SCAN relaxed it, with its middle held. A reconstruction may have been missed.", "The remaining notes are on the crystal's structure and ground state.", "In our tests on compounds of Rh, Ir, Pd, Pt or Au with oxygen or a halogen, the gap in r²SCAN was typically 30 to 50% narrower than HSE06's, which may itself be too wide.", "With spin–orbit coupling a gap in r²SCAN is usually too narrow, so it needn't be nearer the real one than the gap without."], "values": {"surface_energy_J_per_m2": 0.52, "ionisation_energy_eV": 8.08, "electron_affinity_eV": 4.96, "ionisation_energy_hse06_eV": 9.29, "electron_affinity_hse06_eV": 4.49, "gap_at_face_eV": 2.33, "filled_surface_states_above_valence_top_eV": 0.67, "empty_surface_states_below_conduction_bottom_eV": 0.11, "tensile_surface_stress_averaged_over_directions_N_per_m": 0.8, "outer_atoms_move_out_from_slab_middle_A": {"F": -0.07}}, "structure": {"cell": {"a": 7.488, "c": 7.263}, "sites": [["Ba", "3a", 0, 0, 0], ["Pt", "3b", 0, 0, 0.5], ["F", "18h", 0.117, 0.883, 0.6671]], "relaxed_in": "r²SCAN", "starting_structure": "a calculated one from the Open Quantum Materials Database", "slab": {"atoms": 48, "thickness_A": 19.0, "surface_cell": {"a": 4.95, "b": 7.49, "gamma": 90.0}}}, "ground_state": {"method": "r²SCAN", "program": "dft", "energy_above_hull_meV_per_atom": 5, "magnetic_order": "none"}, "notes_on_the_results": {"notes": ["The values leave out spin–orbit coupling, which takes the crystal's gap from 3.11 to 2.86 eV, and can move both band edges.", "The remaining notes are on the crystal's structure and ground state.", "The crystal lies 5 meV per atom above another structure of this formula, one from OQMD in space group R-3."]}, "run_times": {"this_property": ["The learned potential PET-OMat, first guess at the structure, which DFT may not use (8 atoms): 14 s on 4 vCPUs (AMD EPYC).", "The learned potential PET-OMat, screening and relaxations of candidate slabs, 3 runs (at most 128 atoms): from 49 s (1 face) to 8.7 min (13 faces) on 16 vCPUs, summing to 11 min.", "r²SCAN relaxation in a fixed cell, 6 runs (cell with vacuum): from 11 s (24 atoms, 12 k-points, 4 steps) to 36 s (64 atoms, 9 k-points, 5 steps) on 16 vCPUs (AMD EPYC), summing to 2.2 min.", "r²SCAN single point, 7 runs: from 7 s (8 atoms, 108 k-points) to 37 s (40 atoms, 4 k-points, cell with vacuum) on 4 vCPUs (AMD EPYC), summing to 2.2 min.", "r²SCAN single point, 5 runs (cell with vacuum): from 13 s (40 atoms, 9 k-points) to 23 s (64 atoms, 9 k-points) on 16 vCPUs (AMD EPYC), summing to 82 s.", "r²SCAN single point with band energies, 3 runs (cell with vacuum): from 32 s (48 atoms, 15 k-points, bands at 22 k-points) to 45 s (64 atoms, 9 k-points, bands at 16 k-points) on 16 vCPUs (AMD EPYC), summing to 2.0 min.", "r²SCAN single point with band energies, 2 runs (8 atoms, bands at 1 k-point): 5 s (54 k-points) and 5 s (80 k-points) on 4 vCPUs (AMD EPYC).", "HSE06 single point with band energies (8 atoms, 54 k-points, bands at 3 k-points): 11 s on 16 vCPUs (AMD EPYC).", "HSE06 single point, 3 runs (cell with vacuum): from 19 s (24 atoms, 6 k-points) to 45 s (40 atoms, 4 k-points) on 16 vCPUs (AMD EPYC), summing to 1.7 min.", "Together these used 5.0 vCPU-hours.", "These runs were for 3 cuts of its faces together."]}}